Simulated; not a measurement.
{"formula": "CeYbS3", "space_group": "Cmcm", "property": "a calculation that gave no result", "of": {"calculation": "the phonons' Boltzmann equation", "settings": {"functional": "r2SCAN", "temperature": 300, "grain": 100}}, "method": {"name": "the phonons' Boltzmann equation, for the crystal as relaxed in r²SCAN", "program": "dft"}, "notes": ["The remaining notes are on the crystal's structure and ground state.", "r²SCAN leaves the 4f electron of trivalent Ce at the Fermi level, which can make an insulator a metal. A partly filled 4f shell has several states in r²SCAN, and a calculation can end in one that is up to 0.1 eV per atom above the lowest. r²SCAN binds trivalent Yb too weakly, by about 0.6 eV for each Yb atom beyond its usual error, and divalent YbCl₂ by 0.4, in our tests against measurement. It also puts Yb's filled 4f levels too high, which narrows the gap of a compound of divalent Yb or closes it.", "r²SCAN can give a metal moments that are too large, or that the real one lacks, and can choose the wrong order."], "caution": "The crystal's structure or ground state is in some doubt; see the notes after the results.", "structure": {"cell": {"a": 3.898, "b": 12.758, "c": 9.374}, "sites": [["Ce", "4c", 0, 0.2516, 0.25], ["Yb", "4a", 0, 0, 0], ["S", "4c", 0, 0.9049, 0.25], ["S", "8f", 0, 0.3565, 0.566]], "relaxed_in": "r²SCAN", "starting_structure": "a calculated one from the Materials Project"}, "ground_state": {"method": "r²SCAN", "program": "dft", "energy_above_hull_meV_per_atom": 0, "magnetic_order": "antiferromagnetic"}, "notes_on_the_results": {"notes": ["The conductivity isn't settled, since in 1 of the first 2 pairs of displaced supercells the electrons settled with other magnetic moments than the crystal's at rest. The supercells have other k-points and another smearing than the ground state, which can change a metal's moments too.", "The remaining notes are on the crystal's structure and ground state.", "With an open 4f shell on Yb, the crystal may really have a gap: in our tests r²SCAN left none in NaYbS₂, to which HSE06 gave 2.2 eV."]}, "run_times": {"this_calculation": ["Drawing of randomly displaced supercells: 2 s on 4 vCPUs (Intel Xeon).", "r²SCAN single point, 4 runs (spin-polarised): from 3.8 min (60 atoms, 18 k-points) to 17 min (100 atoms, 12 k-points) on 16 vCPUs (AMD EPYC), summing to 42 min.", "Together these used 11 vCPU-hours."]}}